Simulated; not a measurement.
{"formula": "YFePt6", "space_group": "P4/mmm", "property": "Bader charges", "method": {"name": "r²SCAN, with Bader's analysis of the density", "program": "our DFT code", "known_error": "In our tests on over 100 crystals, our DFT code's and VASP's mean charges of an element differed by 0.01 e in the median, and by about 0.3 e at most, in perchlorates, where our DFT code's match a calculation with all the electrons."}, "notes": ["Sites are numbered by element in the order of the structure's list, and are given only where an element's atoms differ by 0.05 e or more.", "A Bader charge is not an oxidation state: in a salt it's usually smaller, and in an alloy it also counts how the atoms share the space.", "Our own script averages the atoms' charges, and gives any maximum of the density on a bond between two like atoms of a non-metal or metalloid to those atoms.", "Electrons between the atoms, as in an electride, count as an atom's unless the density has a maximum there.", "The values leave out spin–orbit coupling.", "The remaining notes are on the crystal's structure and ground state.", "r²SCAN puts the magnetic metals Cr, Fe and Co too low in energy beside many of their compounds, so one that has been made can seem unstable, most of all where that element is among its competing phases.", "r²SCAN can give a metal moments that are too large, or that the real one lacks, and can choose the wrong order."], "values": {"mean_charges_e": {"Y": 1.79, "Fe": 1.07, "Pt": -0.48}, "charges_of_unlike_sites_e": {"Pt1": -0.66, "Pt2": -0.29, "Pt3": -0.48}, "mean_basin_volumes_Å3": {"Y": 12.1, "Fe": 9.6, "Pt": 17.7}}, "structure": {"cell": {"a": 4.007, "c": 7.956}, "sites": [["Y", "1a", 0, 0, 0], ["Fe", "1b", 0, 0, 0.5], ["Pt", "1c", 0.5, 0.5, 0], ["Pt", "1d", 0.5, 0.5, 0.5], ["Pt", "4i", 0, 0.5, 0.2678]], "relaxed_in": "r²SCAN", "starting_structure": "a calculated one from the Alexandria database"}, "ground_state": {"method": "r²SCAN", "program": "our DFT code", "energy_above_hull_meV_per_atom": 20, "magnetic_order": "ferromagnetic"}, "run_times": {"this_property": ["Our DFT code, r²SCAN single point with Bader charges (8 atoms, 648 k-points, spin-polarised): 72 s on 4 vCPUs (AMD EPYC)."]}}